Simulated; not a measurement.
{"reaction": "Cr(C6H6)(CO)3 → Cr(C6H6)(CO)2 + CO", "what": "Loss of CO from (benzene)tricarbonylchromium as a neutral molecule, in the gas", "ligands": {"C6H6": "benzene", "CO": "carbonyl"}, "about": "Each species is calculated as one uncharged molecule in vacuum, in its lowest form found, whatever its form in a real solid, liquid or vapour. Molecules are chosen to fill series, and some have never been made.", "series": ["Loss of CO from M(C6H6)(CO)3 as a neutral molecule, in the gas"], "method": {"program": "The DFT code, in Gaussian basis sets, with all electrons and scalar relativity (X2C).", "structures": "Shapes, conformers and spins were searched with the learned potential OrbMol-v2. The lowest few of each spin were then relaxed in PBE0-D3(BJ), which also gave the harmonic vibrations. That used x2c-TZVPPall on C and H, and the energies' basis on other atoms.", "energies": "Single points on those structures, each with a search for lower electronic states, in x2c-TZVPPall (quadruple zeta from K on) with added diffuse functions, and with no counterpoise correction. Open shells are unrestricted, and so is a singlet where that lowers it. Each species has the spin that is lowest in ωB97M-V, which is the main method. ωB97M(2) is a double hybrid. Its second-order term can fail badly for a partly filled d shell, above all in the first row.", "CCSD(T)": "On restricted Hartree–Fock orbitals, in x2c-TZVPPall, plus MP2's change on going to x2c-QZVPPall with added diffuse functions. Hf to Hg instead have cc-pwCVTZ-PP and cc-pwCVQZ-PP, with core potentials. The valence is correlated, with any shells just under it, and the rest is frozen. It isn't extrapolated to a complete basis.", "thermal_terms": "An ideal gas at 1 bar, of rigid rotors with PBE0-D3(BJ)'s unscaled harmonic vibrations. The entropy of modes under about 100 cm⁻¹ is damped by Grimme's formula. Only one conformer counts, so entropies and free energies of floppy molecules are rough. All the methods share these terms, and the spin–orbit shift.", "charges_and_bond_orders": "Intrinsic charges and spin populations come from the DFT code's own form of intrinsic atomic orbitals, and bond orders are Wiberg–Mayer indices in similar orbitals.", "spin_orbit_coupling": "Only degenerate radicals' first-order lowering is counted, from their PBE0 orbitals, or for a free atom from the DFT code's built-in PBE atom."}, "check_against_measurements": "On 25 measured binding enthalpies of neutral ligands (mostly CO on transition metals, and amines and ethers on group 13), ωB97M-V is off by a mean of 13 kJ/mol (12%), and misses the marks that were set beforehand. Its changes between like molecules are 52% off, and 23 of the 27 clear ones have the right sign. The other methods' mean errors are PBE0-D3(BJ) 14% (a miss), r²SCAN-D4 17% (a miss), ωB97M(2) 27% (a miss), CCSD(T) 9.9% on 18. CCSD(T)'s leaves out 2 cases with a free Cu atom or opposed spins, withheld by a rule made after this check showed that such values can be far off.", "check_of_the_search": "Of 139 random reactions that were searched again, with 2.5 times the effort and other random starts, 0 of 263 species and 2 of 32 saddles came out over 4 kJ/mol lower. The largest fall in a barrier was 41 kJ/mol (13%). The reaction enthalpies moved by a mean of 0.1 kJ/mol (0.04%). That leaves out 1 whose repeat hadn't ended.", "doubts": ["Some of these results are doubtful; see the notes after them."], "products_less_reactants": {"enthalpy_at_298_K_kJ_per_mol": {"ωB97M-V": 172.7, "PBE0-D3(BJ)": 197.0, "r²SCAN-D4": 223.2, "ωB97M(2)": 257.4, "CCSD(T)": 208.8}, "agreement": "The 5 values agree on its sign. They span 85 kJ/mol, or 49% of ωB97M-V's.", "its_parts_kJ_per_mol": {"ωB97M-V electronic energy": 184.0, "spin–orbit shift": 0.0, "PBE0-D3(BJ) zero-point energy": -15.9, "heating to 298 K": 4.6}, "PBE0-D3(BJ)_entropy_at_298_K_J_per_mol_K": 178, "ωB97M-V_Gibbs_energy_at_1_bar_kJ_per_mol": {"298 K": 120, "500 K": 83, "700 K": 47}, "D3(BJ)_dispersion's_part_of_PBE0's_value_kJ_per_mol": 12.9}, "the_broken_bond_in_PBE0-D3(BJ)": {"ligand": "CO", "distances_Å": {"Cr–C": 1.833}, "bond_order": 1.02, "relaxed_force_constant_N_per_m": 296, "ligand's_intrinsic_charge_e": -0.13, "ligand's_Bader_charge_e": -0.31, "electronic_energy_to_part_the_unrelaxed_fragments_kJ_per_mol": 267, "their_relaxation_afterwards_kJ_per_mol": {"the rest": -55, "the ligand": -3}}, "ceilings_on_the_rate": {"method": "A rough ceiling, as no path was searched: the equilibrium constant, times the rate at which the two products would rejoin if every collision of hard spheres 5 Å across did so, and at most kT/h. A barrier to rejoining, a change of spin or the need to line up makes the real rate lower, perhaps by powers of ten. It's the forward rate alone, in the high-pressure limit, so a small molecule at a reactor's pressure can be far slower, and a surface far faster. The rates aren't checked against measurements, and an error of 10 kJ/mol changes one 8-fold at 300 °C. The methods share their entropies, whose error can be tenfold too, and isn't in the spread.", "200 °C": {"log10_of_the_rate_per_s": {"ωB97M-V": 0.2, "PBE0-D3(BJ)": -2.5, "r²SCAN-D4": -5.4, "ωB97M(2)": -9.2, "CCSD(T)": -3.8}, "spread_across_methods_in_powers_of_ten": 9.4, "in_ωB97M-V": {"set_by": "the products' parting", "ΔH_kJ_per_mol": 173, "log10_of_the_prefactor_of_exp(−ΔH/RT)_per_s": 19.3}}, "300 °C": {"log10_of_the_rate_per_s": {"ωB97M-V": 3.5, "PBE0-D3(BJ)": 1.3, "r²SCAN-D4": -1.1, "ωB97M(2)": -4.2, "CCSD(T)": 0.2}, "spread_across_methods_in_powers_of_ten": 7.7, "in_ωB97M-V": {"set_by": "the products' parting", "ΔH_kJ_per_mol": 172, "log10_of_the_prefactor_of_exp(−ΔH/RT)_per_s": 19.2}}, "400 °C": {"log10_of_the_rate_per_s": {"ωB97M-V": 5.8, "PBE0-D3(BJ)": 3.9, "r²SCAN-D4": 1.9, "ωB97M(2)": -0.8, "CCSD(T)": 3.0}, "spread_across_methods_in_powers_of_ten": 6.6, "in_ωB97M-V": {"set_by": "the products' parting", "ΔH_kJ_per_mol": 172, "log10_of_the_prefactor_of_exp(−ΔH/RT)_per_s": 19.1}}}, "species": [{"species": "Cr(C6H6)(CO)3", "name": "(benzene)tricarbonylchromium", "formula": "C9H6CrO3", "spin": "singlet", "spins_tried": ["singlet", "triplet", "quintet"], "starts_relaxed": {"by the learned potential": 38, "by DFT, until clearly higher": 4}, "in_PBE0-D3(BJ)": {"bonds_to_the_centre": [{"ligand": "C6H6", "count": 1, "binds": "by 6 of its 6 possible donor atoms", "distances_Å": {"Cr–C": [2.188, 2.188, 2.188, 2.188, 2.188, 2.188]}, "sum_of_those_bonds'_orders": 1.48, "ligand's_intrinsic_charge_e": -0.06}, {"ligand": "CO", "count": 3, "distances_Å": {"Cr–C": 1.833}, "bond_order": 1.02, "relaxed_force_constant_N_per_m": 296, "ligand's_intrinsic_charge_e": -0.13}], "angles_degrees": {"C–Cr–C": [89], "C–Cr–C6H6": [126]}, "centre's_charge_e": {"intrinsic": 0.44, "Bader": 1.09}, "dipole_moment_D": 5.21, "highest_filled_level_eV": -6.16, "orbital_gap_eV": 5.16, "zero_point_energy_kJ_per_mol": 341.1, "entropy_at_298_K_J_per_mol_K": 432, "strongest_harmonic_infrared_bands_[cm⁻¹,km/mol]": [[559, 45], [669, 133], [698, 147], [2032, 2019], [2089, 1240]], "atoms_Å": "Cr 0.000 0.000 0.000; C 2.168 0.187 -0.219; C 1.794 0.743 1.007; C 0.795 1.744 1.054; C 0.182 2.176 -0.126; C 0.561 1.613 -1.367; C 1.549 0.624 -1.413; H 2.898 -0.610 -0.251; H 2.234 0.377 1.924; H 0.473 2.141 2.007; H -0.613 2.907 -0.085; H 0.055 1.914 -2.273; H 1.806 0.161 -2.356; C -0.613 -0.686 1.585; O -0.986 -1.105 2.587; C -1.736 0.106 -0.579; O -2.819 0.188 -0.948; C 0.075 -1.707 -0.663; O 0.137 -2.772 -1.085"}}, {"species": "Cr(C6H6)(CO)2", "name": "(benzene)dicarbonylchromium", "formula": "C8H6CrO2", "spin": "triplet", "⟨S²⟩_in_ωB97M-V": 2.078, "spins_tried": ["singlet", "triplet", "quintet"], "electronic_energies_of_other_low_spins_over_this_one_kJ_per_mol": {"singlet": {"ωB97M-V": 11.2, "PBE0-D3(BJ)": 20.8, "r²SCAN-D4": 10.5, "ωB97M(2)": -26.9}}, "starts_relaxed": {"by the learned potential": 58, "by DFT, until clearly higher": 4}, "in_PBE0-D3(BJ)": {"bonds_to_the_centre": [{"ligand": "C6H6", "count": 1, "binds": "by 6 of its 6 possible donor atoms", "distances_Å": {"Cr–C": [2.152, 2.152, 2.152, 2.153, 2.21, 2.211]}, "sum_of_those_bonds'_orders": 1.66, "ligand's_intrinsic_charge_e": -0.27}, {"ligand": "CO", "count": 2, "distances_Å": {"Cr–C": 1.878}, "bond_order": 0.98, "relaxed_force_constant_N_per_m": 243, "ligand's_intrinsic_charge_e": -0.17}], "angles_degrees": {"C–Cr–C": [98], "C–Cr–C6H6": [131]}, "centre's_charge_e": {"intrinsic": 0.61, "Bader": 1.07}, "centre's_intrinsic_spin_population": 2.06, "dipole_moment_D": 3.5, "highest_filled_level_eV": -5.26, "orbital_gap_eV": 3.18, "zero_point_energy_kJ_per_mol": 311.7, "entropy_at_298_K_J_per_mol_K": 412, "strongest_harmonic_infrared_bands_[cm⁻¹,km/mol]": [[467, 30], [548, 54], [617, 101], [2017, 1485], [2074, 1233]], "atoms_Å": "Cr 0.000 0.000 0.000; C 1.899 -0.848 -0.554; C 1.897 0.471 -1.032; C 1.502 1.528 -0.198; C 1.258 1.279 1.190; C 1.414 -0.018 1.699; C 1.654 -1.096 0.834; H 2.115 -1.672 -1.218; H 2.052 0.655 -2.088; H 1.414 2.531 -0.588; H 0.985 2.096 1.842; H 1.199 -0.210 2.743; H 1.685 -2.107 1.213; C -1.430 1.217 -0.031; O -2.255 2.013 -0.032; C -0.968 -1.545 -0.450; O -1.497 -2.525 -0.720"}}, {"species": "CO", "name": "carbon monoxide", "formula": "CO", "smiles": "[C-]#[O+]", "spin": "singlet"}], "notes_on_the_results": {"doubts": ["ωB97M-V's reaction energy is 36 kJ/mol below CCSD(T)'s 220 (both electronic), so the main value is unsure.", "The methods disagree on the spin of Cr(C6H6)(CO)2: the singlet is lower in ωB97M(2). Every value is for the triplet.", "The DFT code warned of Cr(C6H6)(CO)3 in CCSD(T) (failed full ci check), so that method's value is less sure."]}, "run_times": ["search over shapes, conformers and spins, with the learned potential OrbMol-v2, 3 runs (2 to 19 atoms): 11 to 200 s each on 4 vCPUs (AMD EPYC, Intel Xeon).", "PBE0-D3(BJ) relaxations and vibrations, in the DFT code, 2 runs (17 to 19 atoms): 1,355 to 1,724 s each on 8 vCPUs (AMD EPYC).", "single points in four functionals, with PBE0's charges and bond orders, in the DFT code, 3 runs (17 to 19 atoms): 367 to 640 s each on 8 vCPUs (AMD EPYC).", "PBE0-D3(BJ) relaxations and vibrations, in the DFT code (2 atoms): 6 s on 4 vCPUs (AMD EPYC).", "single points in four functionals, with PBE0's charges and bond orders, in the DFT code (2 atoms): 9 s on 4 vCPUs (AMD EPYC).", "CCSD(T) in a triple-zeta basis, and MP2 in a quadruple-zeta one, in the DFT code, 2 runs (17 to 19 atoms): 37 to 124 s each on one H200.", "CCSD(T) in a triple-zeta basis, and MP2 in a quadruple-zeta one, in the DFT code (2 atoms): 3 s on 4 vCPUs (AMD EPYC).", "PBE0-D3(BJ) single points of the two unrelaxed fragments, in the DFT code (17 atoms): 37 s on 8 vCPUs (AMD EPYC)."]}